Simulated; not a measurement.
{"formula": "CaMg30FeO32", "space_group": "P4/mmm", "property": "effective masses", "method": {"name": "r²SCAN+U without spin–orbit coupling or phonons, as the bare bands' conductivity masses, averaged over each edge's carriers at 300 K", "program": "The DFT code and BoltzTraP2 26.3.1"}, "notes": ["A carrier's mass is the harmonic mean over directions.", "The distance to the next band is the least at one k-point, among the states within 0.1 eV of the edge.", "A density-of-states mass is that of one band with both spins which would hold as many carriers.", "The moments are held in their order, which a real crystal may have lost at 300 K. Another order, even of nearly the same energy, can halve or double a heavy mass.", "Values are capped at 50 mₑ. A heavier mass is only rough, and the interpolation's noise can make it far too light.", "The calculated cell is nearly 32 copies of a smaller one. That folds the bands, so the next band can be the same one, brought from another wavevector.", "These masses can depend strongly on the U, and with the same U two codes differed by a quarter in one of our tests. Real carriers in such a crystal may hop as small polarons, which are left out.", "The remaining notes are on the crystal's structure and ground state.", "In our tests on oxides, the gap in r²SCAN with a U missed measured ones by 0.5 eV on average, and was about as often too wide as too narrow.", "r²SCAN+U can choose the wrong magnetic order, or give one to a crystal that really has none."], "caution": "Some of these results are doubtful; see the notes after them.", "values": {"electron_mass_mₑ": 2.4, "electron_masses_by_direction_mₑ": {"in the ab plane": 2.7, "along c": 1.9}, "electron_density_of_states_mass_mₑ": 1.3, "effective_density_of_conduction_states_at_300_K_per_cm3": 3.8e+19, "distance_to_the_next_conduction_band_of_its_spin_eV": 0.0, "distance_to_the_conduction_bottom_of_the_other_spin_eV": 0.0, "hole_mass_mₑ": "over 50", "hole_masses_by_direction_mₑ": {"in the ab plane": "over 50", "along c": "over 50"}, "hole_density_of_states_mass_mₑ": 13, "effective_density_of_valence_states_at_300_K_per_cm3": 1.2e+21, "distance_to_the_next_valence_band_of_its_spin_eV": 2.05, "distance_to_the_valence_top_of_the_other_spin_eV": 0.64}, "structure": {"cell": {"a": 8.477, "c": 8.448}, "sites": [["Ca", "1a", 0, 0, 0], ["Mg", "1c", 0.5, 0.5, 0], ["Mg", "1d", 0.5, 0.5, 0.5], ["Mg", "2e", 0, 0.5, 0.5], ["Mg", "2f", 0, 0.5, 0], ["Mg", "4j", 0.2531, 0.2531, 0], ["Mg", "4k", 0.25, 0.25, 0.5], ["Mg", "8s", 0.2547, 0, 0.253], ["Mg", "8t", 0.2506, 0.5, 0.2506], ["Fe", "1b", 0, 0, 0.5], ["O", "2g", 0, 0, 0.262], ["O", "2h", 0.5, 0.5, 0.2502], ["O", "4i", 0, 0.5, 0.251], ["O", "4l", 0.2623, 0, 0], ["O", "4m", 0.2591, 0, 0.5], ["O", "4n", 0.2522, 0.5, 0], ["O", "4o", 0.2514, 0.5, 0.5], ["O", "8r", 0.2496, 0.2496, 0.2499]], "relaxed_in": "r²SCAN+U (U = 2.5 eV on Fe)", "starting_structure": "a calculated one from the Materials Project"}, "ground_state": {"method": "r²SCAN+U", "program": "dft", "energy_above_hull_meV_per_atom": 19, "magnetic_order": "ferromagnetic", "kind_of_order_is_decided_in_this_method": false}, "notes_on_the_results": {"notes": ["Holes: 170 mₑ in the ab plane and over 100000 along c, with a harmonic mean of 250. Their density-of-states mass, that of one band with both spins which would hold as many carriers as all their valleys do, is 13.3 mₑ. At the edge's own wavevector, the next band of its spin lies 2.28 eV lower. Among the states within 0.1 eV of the edge, that vertical distance falls to about 2.05 eV. The other spin's edge lies about 0.64 eV lower.", "The remaining notes are on the crystal's structure and ground state.", "The lowest calculated mixture of competing phases rests on the fitted energy of Fe, with which that metal's compounds are usually off by 0.1 eV for each of its atoms, and seldom by over 0.3. Alloys and other metal-rich compounds of Fe are left out in r²SCAN+U, and one of them might lower the mixture.", "The magnetic order is undecided, since the lowest states are too close to rank with confidence. The spins lie 8.4 Å or more apart and hardly couple, so they would be paramagnetic at all but the lowest temperatures."], "on_the_method": {"known_error": "We have no test on magnets or on bands as narrow as its holes', whose masses depend strongly on the functional and the U, and whose real carriers often hop as small polarons."}}, "run_times": {"this_property": ["r²SCAN+U single point with band energies, 9 runs (64 atoms, 128 k-points, spin-polarised): from 82 s (bands at 46 k-points) to 7.8 min (bands at 160 k-points) on 16 vCPUs, summing to 31 min.", "BoltzTraP2, band interpolation and Boltzmann transport (64 atoms, 5 bands, 149 irreducible k-points): 7 s on 4 vCPUs (AMD EPYC).", "Together these used 8.3 vCPU-hours."]}}